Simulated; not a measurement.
{"fragment": "SiCl", "formula": "SiCl", "face": "Ti₅Si₃(0001)", "about": "Part of a network of reactions for the thermal atomic layer deposition of Ti5Si3 on itself. The slab was cut from the crystal at rev-vdW-DF2's lattice (a = 7.444, c = 5.105 Å), and is 7.7 Å thick, with its lowest 53% of atoms held and Si and Ti outermost. In rev-vdW-DF2 it had the lowest surface energy of 13 endings of 3 low-index faces that aren't polar, each in its smallest cell, at chemical potentials midway between those of the film's equilibria with its two neighbouring solids. It's a magnet in rev-vdW-DF2, with up to 0.3 μB on an atom, and the learned potentials that proposed its structures take no spin. In rev-vdW-DF2's tests of this slab with Cl, CO and an adatom, a finer k-mesh than the energies' moved an energy of adsorption by up to 0.005 eV (0.2%), and more held layers by 0.08 eV (3.8%), where the percentages are of those energies' mean size. The moments lie in the slab's held underside, and the calculated crystal has none. They vary by a few μB a cell with the method and the k-mesh, at little cost in energy. r²SCAN+rVV10 would make the clean slab a stronger magnet, and 10 meV an atom lower than without spin, but that state isn't used.", "method": "Plane-wave PAW DFT. rev-vdW-DF2 made the structures and vibrations, from starts that learned potentials proposed, and r²SCAN+rVV10, optB88-vdW and RPBE are single points on those structures. optB88-vdW is close kin to rev-vdW-DF2, so their agreement shows little, and RPBE has no dispersion, so it binds large fragments too weakly. A star marks what is adsorbed. Each fragment is alone in its cell on a clean face, where a film that grows is crowded and rough. Energies are electronic, with no zero-point energy unless they say so. The slab is Ti54Si36, with its lowest 48 atoms held, in a cell of 1.44 nm² by 22.5 Å, with a dipole correction. Its k-mesh is 2×2 shifted for structures and 3×3 shifted for energies, which are extrapolated from a Gaussian smearing of 0.2 eV. Each energy had a search for lower electronic states. rev-vdW-DF2's also tested for a magnet, and the other methods have spin only where it found one. Free molecules and solids were relaxed in rev-vdW-DF2 too, in cells and meshes of their own, and each method has one cutoff for them and the slab. Atoms count as bonded within 1.22 times the sum of their covalent radii plus 0.1 Å, and hollows of different stacking aren't told apart. Wavenumbers are with the slab held still, so by the reduced mass the stretch of a bond to one of its atoms is too low, by up to about half where that atom is much the lighter.", "search": "The learned potential PET-MAD relaxed 40 starts, which were made by docking it at random sites. It then tried 16 changes to the lowest. Another learned potential relaxed 48 more starts. DFT relaxed 2 of the proposed structures.", "known_errors": ["Against 9 binding energies of H, O and small molecules on Ru, Rh and Ir, derived from measurements, the mean absolute error was 0.33 eV (29% of the mean size) in rev-vdW-DF2, 0.49 (43%) in r²SCAN+rVV10, 0.33 (29%) in optB88-vdW and 0.29 (25%) in RPBE. In rev-vdW-DF2, all of them were too strong. RPBE's error is mostly that of NH₃ and two alkanes, which it binds too weakly or not at all. In rev-vdW-DF2, 7 differences between them of over 0.2 eV (0.61 on average) were 25% off, and 100% had the right sign. So rev-vdW-DF2 missed our pass mark (0.2 eV and 25%, with differences under 50% off and 85% right in sign). Trends between faces are barely tested. No measured case had a halogen, a precursor or a large ligand, or was on Mo or a compound.", "A random 75 early fragments were searched again, about three times as hard and from another seed. In rev-vdW-DF2 that found a state over 0.1 eV lower (3% of a mean formation energy) in 6 of them, by at most 0.8 eV. The larger ones among them had had about 50 to 65 starts on PET-MAD, where later ones have 112."], "first_starts_that_became_something_else_on_PET-MAD": {"Cl* + Si*": 18}, "formation_energy_eV": {"reaction": "SiH4(g) + HCl(g) → SiCl* + 2.5 H2(g)", "rev-vdW-DF2": -1.83, "r²SCAN+rVV10": -1.74, "optB88-vdW": -1.76, "RPBE": -1.08, "range": "0.75 eV, 47% of their mean size (0.09 eV without RPBE)", "signs": "agree"}, "in_rev-vdW-DF2": {"bonded": "Si to 1 Si and 3 Ti; Cl to 1 Ti", "bonds_to_the_slab_Å": {"Si1–Ti(s)": [2.39, 2.58, 2.89], "Si1–Si(s)": [2.82], "Cl2–Ti(s)": [2.57]}, "own_bonds_Å": {"Si1–Cl2": 2.17}, "bader_charge_e": -0.76, "bader_charges_e": {"Si1": -0.04, "Cl2": -0.72}, "work_function_eV": {"clean": 4.54, "with_it": 4.6}, "d_band_centre_of_the_bonded_atoms_when_clean_eV": 0.95, "moment_of_the_cell_μB": {"clean": 2.07, "with_it": 2.06}, "largest_move_of_a_slab_atom_Å": 0.21, "wavenumbers_cm-1": "70 82 115 188 230 447", "poses_and_their_eV_above_it_on_the_structures_mesh": [["Si to 3 Ti; Cl to 1 Ti", 0.0], ["Si to 1 Si and 3 Ti; Cl to 1 Ti", 0.0]], "structure_Å": "Si1 0.00 0.00 1.63; Cl2 1.93 0.49 2.49; Ti(s) 0.16 -2.23 -0.20; Ti(s) -1.54 0.36 -0.17; Ti(s) 1.90 0.37 -0.08; Si(s) 0.14 2.29 -0.01"}, "doubts": ["Some of these results are doubtful; see the notes after them."], "notes_on_the_results": {"doubts": ["It has no spin in r²SCAN+rVV10, which would make the slab a stronger magnet. Its energy includes rev-vdW-DF2's change with spin less the clean slab's, of -0.01 eV.", "It had the program's warning on its electronic state: unconfirmed state."]}, "run_times": ["a search for a fragment's poses with the learned potential PET-MAD (92 atoms): 215 s on 16 vCPUs (AMD EPYC).", "relaxations with a learned potential, and not DFT (92 atoms): 4 s on one shared H100.", "rev-vdW-DF2 relaxation of a slab, 3 runs (90 to 92 atoms): 360 to 1,082 s each on 16 vCPUs (AMD EPYC, Intel Xeon).", "rev-vdW-DF2 single point on a slab, with a search for lower electronic states, 6 runs (90 to 92 atoms): 120 to 2,099 s each on 16 vCPUs (AMD EPYC, Intel Xeon).", "r²SCAN+rVV10 single point on a slab, with a search for lower electronic states, 2 runs (90 to 92 atoms): 187 to 222 s each on 16 vCPUs (AMD EPYC, Intel Xeon).", "optB88-vdW single point on a slab, with a search for lower electronic states, 2 runs (90 to 92 atoms): 1,603 to 2,086 s each on 16 vCPUs (AMD EPYC, Intel Xeon).", "RPBE single point on a slab, with a search for lower electronic states, 2 runs (90 to 92 atoms): 799 to 868 s each on 16 vCPUs (AMD EPYC).", "rev-vdW-DF2 force constants of an adsorbate by finite differences in the DFT code (92 atoms): 1,132 s on 16 vCPUs (AMD EPYC)."]}